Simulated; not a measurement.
{"formula": "In7RhGeO8", "space_group": "F-43m", "property": "Seebeck coefficient against doping and temperature", "of": {"carriers": "holes"}, "method": {"name": "Boltzmann equation at a constant relaxation time, on r²SCAN's bands with spin–orbit coupling", "program": "The DFT code and BoltzTraP2 26.3.1", "known_error": "In our only tests with gaps over 1 eV in r²SCAN, on three oxides and TiCoSb, whose gaps reach 2.2 eV, it fell short of all 14 measured coefficients, typically by a third."}, "notes": ["BoltzTraP2 interpolated the bands from 73 k-points that symmetry leaves distinct, and misses further points near the edges by about 1 meV.", "Each mass is that of one parabolic band with as many holes and the same conductivity or Seebeck coefficient. Those are of the holes alone, and count the undoped crystal's own among them.", "While one sign of carrier conducts, the coefficient depends on how the relaxation time changes with energy, and not on its length. The second set of values has scattering in proportion to the density of states, which in doped crystals missed measurements by more, nearly always falling short, and sometimes had the wrong sign.", "Doping only moves the Fermi level in the static crystal's bands, which is crude at 10²¹ per cm³. Phonon drag and polarons are left out, and whether the crystal can be so doped or so heated isn't calculated.", "The remaining notes are on the crystal's structure and ground state.", "The gap of an oxide of Zn, Cd, In or tetravalent Sn in r²SCAN is often half the real one."], "caution": "Some of these results are doubtful; see the notes after them.", "values": {"net_doping_per_cm3": [1e+18, 1e+19, 1e+20, 1e+21], "seebeck_coefficient_microvolt_per_K": {"300 K": [854, 656, 458, 258], "600 K": [876, 678, 480, 278], "900 K": [4, 662, 485, 284]}, "seebeck_coefficient_with_scattering_by_density_of_states_microvolt_per_K": {"300 K": [878, 680, 483, 294], "600 K": [676, 738, 542, 343], "900 K": [-614, -332, 522, 355]}, "conductivity_over_relaxation_time_1e18_per_ohm_m_s": {"300 K": [0.0047, 0.047, 0.47, 4.7], "600 K": [0.0047, 0.047, 0.47, 4.7], "900 K": [0.011, 0.045, 0.45, 4.5]}, "undoped_seebeck_coefficient_microvolt_per_K": {"900 K": -498}, "undoped_seebeck_coefficient_with_scattering_by_density_of_states_microvolt_per_K": {"900 K": -489}, "undoped_conductivity_over_relaxation_time_1e18_per_ohm_m_s": {"900 K": 0.029}, "undoped_carriers_of_each_sign_per_cm3": {"900 K": 2.3e+17}, "fermi_level_below_the_valence_band_top_eV": {"300 K": [-0.2, -0.14, -0.08, -0.01], "600 K": [-0.43, -0.31, -0.19, -0.07], "900 K": [-0.67, -0.49, -0.31, -0.13]}, "conductivity_mass_in_electron_masses": {"300 K": [5.9, 5.9, 5.9, 5.9], "600 K": [6.0, 6.0, 6.0, 6.0], "900 K": [6.3, 6.3, 6.3, 6.3]}, "seebeck_mass_in_electron_masses": {"300 K": [16, 16, 16, 16], "600 K": [9.7, 9.7, 9.7, 9.2], "900 K": [6.8, 6.8, 6.7, 6.4]}, "highest_power_factor_over_relaxation_time_1e10_W_per_m_K2_s": {"300 K": 31, "600 K": 36, "900 K": 36}, "doping_at_that_power_factor_per_cm3": {"300 K": 1e+21, "600 K": 1e+21, "900 K": 1e+21}, "seebeck_coefficient_at_that_power_factor_microvolt_per_K": {"300 K": 258, "600 K": 278, "900 K": 284}, "gap_of_these_bands_eV": 1.09}, "structure": {"cell": {"a": 10.143}, "sites": [["In", "4a", 0, 0, 0], ["In", "24g", 0.4994, 0.25, 0.25], ["Rh", "4c", 0.25, 0.25, 0.25], ["Ge", "4b", 0.5, 0.5, 0.5], ["O", "16e", 0.6012, 0.6012, 0.6012], ["O", "16e", 0.8796, 0.8796, 0.8796]], "relaxed_in": "r²SCAN", "starting_structure": "a guess, made by putting other elements into another crystal's structure, and relaxing or resizing it with learned potentials"}, "ground_state": {"method": "r²SCAN", "program": "dft", "energy_above_hull_meV_per_atom": 0, "magnetic_order": "none"}, "notes_on_the_results": {"notes": ["The undoped crystal's own electrons and holes change the coefficient by 10 μV/K or more up to 10¹⁹ per cm³ at 900 K, and the second set's often at heavier doping and lower temperature too. Those values hang on the gap, and on giving electrons and holes the same relaxation time. r²SCAN usually makes a gap too narrow. HSE06 gives these bands a gap of 1.66 eV.", "The holes are so heavy that they may hop rather than move in bands, which the calculation assumes.", "The bands have a gap of 1.09 eV, against a gap of 1.11 eV without spin–orbit coupling.", "Within 0.3 eV of their top, the valence bands have maxima at L (4 valleys), at L (4 valleys, 0.03 eV lower) and at Γ (one valley, 0.10 eV lower). Valleys with a barrier of under 15 meV between them count as one.", "The undoped values hang on the gap, and the coefficient above all on the assumption that electrons and holes have the same relaxation time. At 300 and 600 K the gap is too wide for the sums to give them.", "The highest power factor is sought among the dopings of 10¹⁷ to 10²¹ per cm³ that give the coefficient the carriers' own sign, and leave the Fermi level within 0.5 eV of the gap. At 300, 600 and 900 K it is still rising at one of those limits."]}, "run_times": {"this_property": ["r²SCAN+SOC single point with band energies, 3 runs (17 atoms, 4×4×4 k-mesh): from 14 s (bands at 16 k-points) to 56 s (bands at 77 k-points) on 16 vCPUs (AMD EPYC), summing to 86 s.", "BoltzTraP2, band interpolation and Boltzmann transport (17 atoms, 14 bands, 73 irreducible k-points): 7 s on 4 vCPUs (Intel Xeon).", "BoltzTraP2, band interpolation and search for valleys (17 atoms, 14 bands, 73 irreducible k-points): 2 s on 4 vCPUs (Intel Xeon).", "Together these used 24 vCPU-minutes."]}}